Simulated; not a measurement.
{"formula": "Na2CaTiO4", "space_group": "I-42m", "property": "relaxed structure and formation energy", "method": {"name": "r²SCAN", "program": "dft", "known_error": "On oxides and halides in our tests, it missed measured formation enthalpies by 0.07 eV per atom and volumes by 1% on average. Its competing phases and elements may have used any of our builds. Put on one zero, their energies agreed within 0.13 meV per atom in nine of ten, but about one magnetic run in fifty ended in another state."}, "notes": ["A learned potential took the relaxation's first steps, and DFT finished it. No distortion of lower symmetry was looked for, except any that an order of spins or orbitals brings, so the crystal may be unstable against one.", "The hull is built from a list of measured and predicted phases of these elements, in the same method. Most of those were relaxed by a learned potential and then loosely by DFT, which in a few left the potential's cell as it was.", "In our tests the cohesive energies of 22 transition metals missed by 0.4 eV per atom on average, and a compound carries its elements' errors in proportion.", "The formation energy is relative to bcc Na, fcc Ca, ω-Ti (lower in r²SCAN than its usual form) and O₂ molecules.", "Our list of phases has no other structure of this formula, so none was compared.", "In a wide-gap oxide of Ti, V, Nb, Ta, Mo or W, the gap in r²SCAN is typically 0 to 15% below the measured edge of absorption, by our tests."], "structure": {"cell": {"a": 4.945, "c": 10.015}, "sites": [["Na", "4d", 0, 0.5, 0.25], ["Ca", "2a", 0, 0, 0], ["Ti", "2b", 0, 0, 0.5], ["O", "8i", 0.2144, 0.2144, 0.3955]], "relaxed_in": "r²SCAN", "before_relaxation": {"source": "a calculated one, made by putting other elements into a structure from the Materials Project or the Crystallography Open Database and relaxing it with the learned potential PET-OMat", "space_group": "I-42m", "cell": {"a": 4.975, "c": 10.247}, "sites": [["Na", "4d", 0, 0.5, 0.25], ["Ca", "2a", 0, 0, 0], ["Ti", "2b", 0, 0, 0.5], ["O", "8i", 0.2146, 0.2146, 0.3964]]}}, "values": {"formation_energy_eV_per_atom": -2.719, "energy_above_hull_meV_per_atom": 83, "cohesive_energy_eV_per_atom": 5.25, "band_gap_eV": 4.35, "gap_is_direct": false, "least_direct_gap_eV": 4.41, "density_g_per_cm3": 2.68, "volume_Å3_per_atom": 15.3, "magnetic_order": "none", "dimensions_of_bonding": 3, "is_polar": false, "nearest_neighbours_Å": {"Ti–O": 1.83, "Ca–O": 2.25, "Na–O": 2.29}, "neighbours": {"Na": "4 O at 2.29 Å [NaO₄ tetrahedron, angles 101 to 114°]", "Ca": "4 O at 2.25 Å [CaO₄ tetrahedron, angles 102 to 125°]", "Ti": "4 O at 1.83 Å [TiO₄ tetrahedron]", "O": "1 Ti at 1.83 Å, 1 Ca at 2.25 Å and 2 Na at 2.29 Å"}, "shortest_distances_of_other_pairs_Å": {"Na–Na": 3.5, "Ca–Ti": 3.5, "Na–Ca": 3.52, "Na–Ti": 3.52}, "lowest_mixture_of_other_formulas": [{"formula": "Na2TiO3", "space_group": "C2/c", "share_of_atoms": 0.75, "formation_energy_eV_per_atom": -2.663, "structure_is_from": "Alexandria"}, {"formula": "CaO", "space_group": "Fm-3m", "share_of_atoms": 0.25, "formation_energy_eV_per_atom": -3.219, "structure_is_from": "the Materials Project"}], "energy_above_that_mixture_meV_per_atom": 83}, "notes_on_the_results": {"notes": ["Through its 4 O, Na shares corners with 4 Na (Na–O–Na 100°), 4 Ca and 4 Ti. Through its 4 O, Ca shares corners with 8 Na and 4 Ti. Through its 4 O, Ti shares corners with 8 Na and 4 Ca.", "No moments survive from a start with parallel spins.", "The band gap is indirect, from the zone-boundary point k = (0.5, 0.5, 0.5) to Γ. The least direct gap lies at Γ. Here k is in the reciprocal axes of the conventional cell."]}, "run_times": {"relaxation_and_ground_state": ["The learned potential PET-MAD, first guess at the structure, which DFT may not use (8 atoms): 13 s on 4 vCPUs (AMD EPYC).", "r²SCAN single point, 2 runs (8 atoms): 7 s (400 k-points) and 10 s (75 k-points, spin-polarised) on 4 vCPUs (Intel Xeon 6975P-C).", "r²SCAN relaxation (8 atoms, 75 k-points, 5 steps): 15 s on 4 vCPUs (Intel Xeon Platinum 8259CL).", "r²SCAN single point with band energies, 2 runs (8 atoms, 75 k-points): 9 s (bands at 55 k-points) and 12 s (bands at 11 k-points) on 4 vCPUs (Intel Xeon).", "Together these used 4.4 vCPU-minutes."]}}